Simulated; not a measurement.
{"material": "amorphous Hf₄₄Ba₂₇Si₂₀Al₉ oxide", "nominal_atomic_percent": {"Al": 3.35, "Ba": 10.06, "Hf": 16.39, "O": 62.76, "Si": 7.45}, "how_its_cells_were_made": "The learned potential PET-MAD-S 1.6 cooled 6 melts of about 99 atoms (starting temperature 4400 to 4500 K) at 98 to 99 K/ps, with its pressure corrected to DFT's, to 45% of their starting temperature, and then to 300 K in a few ps. VASP, in r²SCAN+rVV10 without spin, then relaxed each glass's atoms and volume at 0 K. Springs kept the hot anions from pairing. So fast a quench leaves more disorder than a real glass has, and the composition may really crystallise or unmix.", "cell": "Number 4 of 6. One cell's values scatter about the glass's.", "atoms_in_the_cell": {"Al": 4, "Ba": 10, "Hf": 16, "O": 62, "Si": 7}, "structure": {"method": "A learned potential's quench, last relaxed in r²SCAN+rVV10 by our DFT code.", "cubic_cell_side_angstrom": 11.538, "positions_angstrom": {"Al": [[5.34, 10.66, 4.95], [4.46, 3.59, 1.59], [11.07, 7.1, 0.42], [9.82, 2.71, 8.15]], "Ba": [[2.31, 1.95, 3.73], [11.02, 10.21, 1.8], [8.78, 9.97, 9.12], [5.88, 10.27, 1.52], [3.0, 6.95, 0.61], [0.54, 10.2, 5.92], [3.24, 6.67, 7.05], [0.16, 6.57, 3.96], [5.73, 6.99, 3.99], [8.67, 2.24, 0.51]], "Hf": [[6.38, 5.53, 0.78], [0.77, 9.19, 9.94], [8.63, 4.37, 3.56], [8.37, 8.12, 0.59], [9.77, 1.29, 3.88], [2.09, 2.92, 11.12], [5.64, 1.14, 10.05], [8.88, 6.82, 6.29], [6.33, 7.3, 9.39], [8.38, 9.6, 5.04], [7.22, 3.92, 7.79], [6.0, 2.64, 4.3], [2.66, 0.3, 8.89], [7.06, 0.71, 6.92], [9.35, 6.05, 9.6], [4.68, 4.37, 9.72]], "O": [[9.95, 8.44, 5.51], [10.12, 1.48, 9.37], [7.02, 0.35, 8.82], [5.0, 2.36, 2.69], [8.09, 5.03, 6.53], [2.97, 10.13, 7.55], [8.39, 10.84, 6.56], [8.47, 9.93, 1.09], [9.21, 6.07, 4.4], [3.65, 1.81, 10.16], [6.17, 2.96, 9.36], [4.72, 5.3, 2.02], [4.63, 11.02, 9.2], [0.66, 0.05, 8.2], [4.06, 3.04, 5.21], [6.71, 4.46, 4.27], [5.04, 6.25, 10.65], [5.9, 2.62, 6.75], [3.86, 8.65, 2.35], [0.23, 3.31, 0.23], [0.77, 8.33, 0.17], [4.97, 8.43, 8.34], [10.28, 4.27, 2.24], [9.92, 3.27, 4.8], [11.16, 8.97, 8.15], [10.41, 5.45, 11.29], [5.96, 5.43, 8.41], [3.78, 10.61, 4.17], [7.97, 2.22, 3.51], [10.5, 6.39, 7.86], [3.49, 1.42, 7.32], [6.47, 0.82, 0.16], [5.35, 3.76, 0.07], [6.56, 9.76, 4.05], [7.68, 6.12, 10.76], [3.85, 4.0, 7.8], [3.53, 8.04, 4.89], [9.64, 10.85, 4.05], [10.02, 7.63, 1.71], [7.72, 4.46, 1.68], [1.3, 7.35, 9.01], [8.13, 7.25, 8.4], [9.93, 7.81, 10.6], [6.15, 0.7, 5.02], [0.0, 1.43, 5.05], [8.41, 2.19, 7.21], [0.67, 5.86, 1.32], [6.8, 7.34, 1.61], [2.29, 10.3, 10.21], [10.45, 1.21, 2.14], [11.0, 10.78, 10.43], [6.98, 8.72, 10.59], [0.93, 7.38, 6.38], [1.17, 1.34, 10.19], [2.77, 4.58, 10.37], [2.81, 3.03, 1.38], [8.97, 4.06, 9.01], [5.51, 10.5, 6.73], [1.49, 9.29, 3.57], [0.99, 3.94, 4.93], [11.16, 3.1, 7.16], [7.38, 7.95, 5.82]], "Si": [[11.19, 4.61, 0.97], [4.19, 2.77, 6.81], [3.11, 9.11, 3.72], [11.37, 3.04, 5.56], [4.53, 9.95, 7.93], [11.43, 0.56, 9.55], [0.2, 7.47, 7.79]]}}, "density": {"method": "The volume that VASP's r²SCAN+rVV10 gave after the learned potential's quench.", "known_error": "It was 4% from the measured density (root mean square) in 45 oxide glasses and dense films.", "g_per_cm3": 5.97}, "thermal_conductivity": {"method": "Calculated by the harmonic theory of Allen and Feldman, in r²SCAN+rVV10 without spin, by our plane-wave PAW DFT code. That relaxed the cell's atoms again at its volume, to 0.003 eV/Å, and found its force constants by perturbation theory, at 500 eV and Γ. They were interpolated to 4×4×4 wavevectors, with the long-ranged forces of the Born charges. A mode's diffusivity sums its couplings to the others by the heat flux, and we gave that sum's delta function a Gaussian's standard deviation of 1.1 meV, which is four spacings of the lower half of the modes. The modes have Bose–Einstein statistics, and the structure is frozen at every temperature. Anharmonicity, the long free paths of sound waves, any electrons' heat and a film's interfaces are left out.", "known_error": "It usually reads low, and it failed its check on films. For about 55 bulk oxide glasses at room temperature, it gave a median 0.8 of the measured value, and 0.65 to 1.1 for eight in ten. About a quarter of those were measured as diffusivities, which we multiplied by our own heat capacities. For 19 oxide and nitride films the median was 0.8 too, but that range was 0.5 to 1.6, and it predicted the changes between one laboratory's films no better than assuming none. In–Zn and In–Ga–Zn oxides read 0.45 to 0.75, and no oxide of Hf or Zr could be checked. Other temperatures are nearly unchecked, and the cold values can be much lower still, as Si₃N₄'s was at 100 K.", "at_300_k_w_per_m_k": 0.457, "along_x_y_and_z_at_300_k_w_per_m_k": [0.446, 0.462, 0.463], "by_temperature_w_per_m_k": {"100 K": 0.264, "150 K": 0.336, "200 K": 0.389, "250 K": 0.428, "300 K": 0.457, "400 K": 0.495, "500 K": 0.516, "600 K": 0.53}}, "dielectric_response": {"method": "Perturbation theory in r²SCAN+rVV10 by our DFT code, on a shifted 2×2×2 mesh, with the ions' part from the harmonic modes at Γ. One soft mode can dominate that part in a cell.", "known_error": "These weren't themselves checked against measurements. In 356 oxide cells both constants were a median 2% above those of a method in VASP, whose static constant erred by about 25% against measured oxides. That one was 1.6 to 1.8 times too high for five of nine films with much La or Zr, and only 0.4 to 0.6 of the four highest measured constants, those of Nb₂O₅, SrTa₂O₆, LaLuO₃ and a bismuth borate.", "electronic_dielectric_constant": 3.22, "static_dielectric_constant": 11.3, "mean_born_charges_e": {"Al": 2.66, "Ba": 2.72, "Hf": 4.38, "O": -2.1, "Si": 3.16}}, "run_times": ["r²SCAN+rVV10 relaxation, perturbation theory with a field and Allen–Feldman sums in our DFT code (99 atoms): 739 s on 16 vCPUs (AMD EPYC)."]}